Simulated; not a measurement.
{"formula": "Ca4RhAu2", "space_group": "R-3m", "property": "plasma frequency and Fermi velocity", "method": {"name": "r²SCAN", "program": "The DFT code and BoltzTraP2 26.3.1", "known_error": "In our tests on 28 metals, its plasma frequencies missed the measured ones by 13% in the median and were mostly too high, most of all in the magnets Fe and FeSn, at 1.7 and 2.6 times the measured."}, "notes": ["BoltzTraP2 interpolated the bands from 396 irreducible k-points. The sums over the Fermi surface are at 300 K, without spin–orbit coupling. The plasma frequency is Drude's, unscreened. All electrons are taken to have one mean free path λ, which isn't calculated. Correlations that make electrons heavier are left out."], "structure": {"cell": {"a": 4.996, "c": 24.63}, "sites": [["Ca", "6c", 0, 0, 0.1219], ["Ca", "6c", 0, 0, 0.372], ["Rh", "3a", 0, 0, 0], ["Au", "6c", 0, 0, 0.2499]], "relaxed_in": "r²SCAN", "starting_structure": "a calculated one from the Alexandria database"}, "values": {"plasma_frequency_eV": 3.14, "rms_fermi_velocity_1e5_m_per_s": 4.95, "resistivity_times_mean_free_path_1e-16_ohm_m2": 25.2, "lowest_plasma_frequency_eV": 3.03, "highest_plasma_frequency_eV": 3.35, "resistivity_times_mean_free_path_along_best_axis_1e-16_ohm_m2": 22.9, "resistivity_times_mean_free_path_along_worst_axis_1e-16_ohm_m2": 26.6}, "ground_state": {"method": "r²SCAN", "program": "dft", "energy_above_hull_meV_per_atom": 40, "magnetic_order": "none"}, "notes_on_the_results": {"notes": ["The plasma frequency is 3.03 eV in the ab plane and 3.35 along c, with a root mean square of 3.14. On their own k-mesh, these sums have 0.39 states per eV and atom at the Fermi level.", "The resistivity times λ is 26.6 × 10⁻¹⁶ Ω m² in the ab plane and 22.9 along c, with a harmonic mean of 25.2."]}, "run_times": {"this_property": ["r²SCAN single point with band energies, 2 runs (7 atoms, 256 k-points): 18 s (bands at 58 k-points) and 25 s (bands at 132 k-points) on 4 vCPUs (AMD EPYC).", "r²SCAN single point with band energies, 3 runs (7 atoms, 256 k-points): from 8 s (bands at 320 k-points) to 12 s (bands at 396 k-points) on 16 vCPUs (AMD EPYC), summing to 31 s.", "BoltzTraP2, band interpolation and Boltzmann transport, 3 runs (7 atoms, 4 bands): from 2 s (58 irreducible k-points) to 3 s (396 irreducible k-points) on 4 vCPUs (AMD EPYC), summing to 8 s.", "Together these used 12 vCPU-minutes."]}}